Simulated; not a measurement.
{"formula": "IrSiS", "space_group": "P2_1/c", "property": "point defect", "of": {"defect": "As on S's site"}, "method": {"name": "r²SCAN supercell at one k-point, searched from several starting structures in PBEsol, corrected for its size, and set against HSE06's band edges", "program": "VASP 6.6.1, with our DFT code for the band edges and the permittivity, and pydefect 0.10.1 for the correction", "known_error": "Twenty-four acceptors' levels were 0.26 eV from measured ones on average, and mostly too deep; formation energies were 0.5 eV off for Schottky and Frenkel pairs, nearly all in halides, and a like calculation of neutral oxygen vacancies was 0.8 eV off."}, "notes": ["Charges from +1 to −1 were calculated, in a supercell of 72 atoms whose images lie 11.2 Å apart. There, at one mean-value k-point, away from Γ, VASP relaxed eight defect structures with PBEsol, and then, with r²SCAN, the best at each charge that the defect held. A relaxation stops, often at its first step in the second functional, once it is predicted to gain under 4 meV more in the first or 8 meV in the second, and that gain is counted. One that runs out of steps may have up to 50 meV left. The size correction (after Kumagai and Oba) uses a static permittivity of 15.9 to 17.2 by axis.", "This method has missed carriers that trap themselves on low-spin Co in its oxides, so it may miss one on Ir here, and a level near a band edge may in truth be deeper.", "Only the nearest neighbours are listed, so longer bonds may be left out.", "The remaining notes are on the crystal's structure and ground state.", "The gap in r²SCAN is typically 20 to 30% too narrow, by our tests."], "caution": "Some of these results are doubtful; see the notes after them.", "structure": {"cell": {"a": 5.861, "b": 5.896, "c": 5.954, "beta": 111.6}, "sites": [["Ir", "4e", 0.2283, 0.005, 0.2079], ["Si", "4e", 0.1606, 0.1304, 0.8164], ["S", "4e", 0.3392, 0.6126, 0.1355]], "relaxed_in": "r²SCAN", "starting_structure": "a guess, made by putting other elements into another crystal's structure, and relaxing or resizing it with learned potentials"}, "values": {"host_band_gap_eV": 1.81, "stable_charges": [0, -1], "further_charges_may_be_stable": true, "transition_levels": [{"charges": "0/-1", "above_valence_band_eV": 0.25, "below_conduction_band_eV": 1.56}], "formation_energy_with_fermi_level_at_valence_band_top_eV": {"0": 1.78, "-1": 2.04}, "formation_energy_with_fermi_level_in_mid_gap_eV": 1.13, "growth_for_these_energies": {"favours_the_defect": "most", "chemical_potentials_from_elements_at_0_K_eV": {"As": -0.83, "S": -0.7}, "in_equilibrium_with": ["solid SiS₂ from the Materials Project", "solid IrSi from the Materials Project", "solid IrAsS (structure by analogy)"]}, "unpaired_electrons": {"0": 1, "-1": 0}}, "ground_state": {"method": "r²SCAN", "program": "our DFT code", "energy_above_hull_meV_per_atom": 0, "magnetic_order": "none"}, "notes_on_the_results": {"notes": ["Aligned by the mean electrostatic potential, HSE06's valence-band top lies 0.35 eV below r²SCAN's, and its conduction-band bottom 0.18 eV above r²SCAN's, whose gap is 1.28 eV with the supercell's settings. These values leave out spin–orbit coupling, which narrows the ground state's gap by 0.08 eV. Unless it is said below, a deep level stays put while those edges move, so its depth changes by that edge's shift.", "At a charge of 0 the hole has a wide orbital made of the band's own states, so that hole's energy is counted from the valence-band top, and moves with it from r²SCAN to HSE06.", "At a charge of −1, it has 1 Si at 2.34 Å and 3 Ir at 2.49 Å, where S had 1 Si at 2.27 Å and 3 Ir at 2.44 to 2.48 Å. At a charge of 0, with one unpaired electron, it has 1 Si at 2.34 Å and 3 Ir at 2.47 to 2.51 Å, where S had 1 Si at 2.27 Å and 3 Ir at 2.44 to 2.48 Å.", "The following capture's numbers are only for information, and aren't settled, since a carrier has a wide orbital, which so small a cell confines. At a charge of 0 the defect can capture an electron from the conduction-band bottom, which frees 1.56 eV. The atoms then move, by 0.6 amu^½ Å in mass-weighted distance, and give 0.07 eV to phonons, so the emission peaks at 1.49 eV. Of that relaxation, 0.03 eV is the correction for the cell's size, mostly for the ions' polarisation beyond it. The motion and its forces are only those within the cell. They relax too little within the cell for the phonons' energy to be told from noise, but by a classical estimate the band is 0.14 eV wide at half its height at 300 K. As it came, that energy is 41 meV, for a Huang–Rhys factor of 1.7, which is only for information. The two states' parabolas cross 8.1 eV up, which is the classical barrier to capture without light. Any error in HSE06's gap passes into these energies.", "These further numbers aren't settled. A state at a charge of +1 isn't counted, since a carrier is too loosely held for this method to be trusted on its energy. If it is counted, then by r²SCAN's own states, at +1, 0 and −1, (+1/0) lies 0.02 eV above the valence-band top. A carrier in a wide orbital is counted from its band edge there, and moves with it from r²SCAN to HSE06. The energy of so spread a hole depends on the cell. At its one k-point, the perfect crystal's highest filled level lies 0.12 eV below the valence-band top."]}, "run_times": {"this_property": ["Our DFT code, r²SCAN single point (12 atoms, 48 k-points): 5 s on 4 vCPUs (AMD EPYC).", "Our DFT code, HSE06 single point with band energies (12 atoms, 80 k-points, bands at 7 k-points): 2.7 min on 16 vCPUs (Intel Xeon).", "Our DFT code, r²SCAN single point with band energies (12 atoms, 96 k-points, bands at 4 k-points): 16 s on 4 vCPUs (Intel Xeon).", "Our DFT code, r²SCAN DFPT Γ-point phonons, permittivity and Born charges with their ground state (12 atoms, 128 k-points, further k-points of its own for the field's response): 1.7 min on 16 vCPUs (AMD EPYC).", "pydefect, finite-size charge corrections, 10 runs: 2 to 3 s each on 4 vCPUs (AMD EPYC), summing to 21 s.", "Its runs, timed or not, include those on the perfect crystal, and any on an element, but not those behind its hull of competing phases."]}}